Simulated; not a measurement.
{"formula": "CaRuIrSi2", "space_group": "I-4m2", "property": "Bader charges", "method": {"name": "r²SCAN, with Bader's analysis of the density", "program": "our DFT code", "known_error": "In our tests on over 100 crystals, our DFT code's and VASP's mean charges of an element differed by 0.01 e in the median, and by about 0.3 e at most, in perchlorates, where our DFT code's match a calculation with all the electrons."}, "notes": ["A Bader charge is not an oxidation state: in a salt it's usually smaller, and in an alloy it also counts how the atoms share the space.", "Our own script averages the atoms' charges, and gives any maximum of the density on a bond between two like atoms of a non-metal or metalloid to those atoms.", "Electrons between the atoms, as in an electride, count as an atom's unless the density has a maximum there.", "The values leave out spin–orbit coupling."], "values": {"mean_charges_e": {"Ca": 1.42, "Ru": -0.91, "Ir": -1.78, "Si": 0.64}, "mean_basin_volumes_Å3": {"Ca": 12.7, "Ru": 19.9, "Ir": 23.8, "Si": 13.8}}, "structure": {"cell": {"a": 4.146, "c": 9.757}, "sites": [["Ca", "2a", 0, 0, 0], ["Ru", "2c", 0, 0.5, 0.25], ["Ir", "2d", 0, 0.5, 0.75], ["Si", "4e", 0, 0, 0.3683]], "relaxed_in": "r²SCAN", "starting_structure": "a calculated one from the Open Quantum Materials Database"}, "ground_state": {"method": "r²SCAN", "program": "our DFT code", "energy_above_hull_meV_per_atom": 0, "magnetic_order": "none"}, "run_times": {"this_property": ["Our DFT code, r²SCAN single point with Bader charges (5 atoms, 1,125 k-points): 31 s on 4 vCPUs (AMD EPYC)."]}}